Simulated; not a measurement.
{"step": "SiH2I2* → SiH2I* + I*", "covered_by": "Cl*, 8 in the cell, or 6.9 a nm²", "face": "NiSi(111)", "about": "Part of a network of reactions for the thermal atomic layer deposition of NiSi on itself. The slab was cut from the crystal at rev-vdW-DF2's lattice (a = 5.156, b = 3.364, c = 5.600 Å), and is 8.2 Å thick, with its lowest 57% of atoms held and Ni and Si outermost. In rev-vdW-DF2 it had the lowest surface energy, by only 1 to 3%, of 39 endings of 9 low-index faces that aren't polar, each in its smallest cell, at chemical potentials midway between those of the film's equilibria with its two neighbouring solids. In rev-vdW-DF2's tests of this slab with Cl, CO and an adatom, a finer k-mesh than the energies' moved an energy of adsorption by up to 0.01 eV (0.8%), a wider cell (where the site was the same) by 0.009 eV (0.7%), and more held layers by 0.03 eV (2.3%), where the percentages are of those energies' mean size.", "method": "Plane-wave PAW DFT in our DFT code. rev-vdW-DF2 made the structures and vibrations, from starts that learned potentials proposed, and r²SCAN+rVV10, optB88-vdW and RPBE are single points on those structures. optB88-vdW is close kin to rev-vdW-DF2, so their agreement shows little. RPBE has no dispersion, so it binds large fragments too weakly, to the slab and to each other. A star marks what is adsorbed. Energies are electronic, with no zero-point energy unless they say so. PET-MAD ran with D3 dispersion. The slab is Ni42Si48, with its lowest 51 atoms held, in a cell of 1.16 nm² by 27.5 Å, with a dipole correction. Its k-mesh is 2×2 shifted for structures and 3×3 shifted for energies, which are extrapolated from a Gaussian smearing of 0.2 eV. Each energy had a search for lower electronic states. rev-vdW-DF2's also tested for a magnet, and the other methods have spin only where it found one. In a bond or a structure the slab's atoms are marked (s) and the layer's (l), and z is from the slab's highest atom under the layer alone. Atoms count as bonded within 1.22 times the sum of their covalent radii plus 0.1 Å, and hollows of different stacking aren't told apart. Wavenumbers are with the slab held still, so by the reduced mass the stretch of a bond to one of its atoms is too low, by up to about half where that atom is much the lighter. The layer is held still too, so the stretch of a heavy atom's bond to one of its light atoms can be several times too low. The layer's copies are spectators, and whatever the equation names is added to them. Every structure has that same count, which stay whole on the slab but are arranged anew, and its energy is taken against the layer alone, as its own search arranged it, which needn't be the lowest way. What is added can squeeze the spectators into the rest of a small cell, which can cost more than on a wide face at this coverage. Only a metal atom that is added, bare or in a complex, may bond to spectators, and not if one of its ligands is their like. Any other bond to one counts as another species, and so as another step. Whether such a layer would form, or last at a process's temperature, isn't tested here. Each reactant and product is at its lowest found, in a cell of its own with the whole layer. But SiH2I2* was sought by landing the free molecule, so a lower form may lie behind a barrier. A path may pass through such a form, and the values still count from the given one.", "the_layer_alone_in_rev-vdW-DF2": {"copies_by_their_bonds": {"Cl to 1 Si": 6, "Cl to 1 Ni and 1 Si": 2}}, "search": "The learned potential PET-MAD began 18 scans and 40 guesses with the bonds half made, tried tops in 80 further arrangements of the spectators, and refined the lowest. DFT tried 3 of its lowest paths, and a lower one may exist. Moves between sites, of the spectators too, are taken to be faster than the step.", "known_errors": ["Against 15 barriers of small molecules on Ru, Rh, Ir and NiAl, derived from measurements (three are those of functionals that match molecular beams, one of them RPBE), the mean absolute error was 0.41 eV (46% of the mean size) in rev-vdW-DF2, 0.50 (55%) in r²SCAN+rVV10, 0.35 (39%) in optB88-vdW and 0.16 (18%) in RPBE. On average rev-vdW-DF2 put the 7 from the gas 0.56 eV (77%) too low, the 5 splittings on the surface 0.29 eV (31%) too low and the 3 recombinations 0.28 eV (22%) too high. In rev-vdW-DF2, 29 differences between them of over 0.2 eV (0.87 on average) were 58% off, and 86% had the right sign. So rev-vdW-DF2 missed our pass mark (0.2 eV and 25%, with differences under 50% off and 85% right in sign). RPBE met it. Trends between faces are barely tested. No measured case had a halogen, a precursor or a large ligand, or was on Mo or a silicide.", "That check is of clean faces. Among spectators only two values were checked, water's binding among O on Ru and CO's barrier to burning among O on Rh (with 0.44 of a layer, against the measured 0.5), and the mean absolute error was 0.18 eV (20% of the mean size) in rev-vdW-DF2, 0.33 (37%) in r²SCAN+rVV10, 0.18 (21%) in optB88-vdW and 0.27 (30%) in RPBE. These are too few for a pass.", "A lower arrangement may exist. A fragment that is no step's reactant has seldom had such a start.", "Of 161 random states and tops on covered faces, a search twice as long from another seed found one lower by over 0.1 eV for 29 (18%), by 1.12 eV at most, and only a higher one for 25. It found one for 1 of the 2 that had none.", "In 14 random cases with no spin in the narrower cells, VASP's r²SCAN+rVV10 gave the saddles' heights over their two ends within 0.008 eV of this program's on average (1.0% of their mean size), and 0.04 eV at worst."], "outcome": "The top is a saddle that was converged on DFT's forces, with a negative curvature along its mode. DFT relaxations from its two sides gave the structures before and after it. Those could stop at 0.05 eV/Å, so either may be a shelf and no true minimum.", "top_above_the_reactants_eV": {"covered": {"rev-vdW-DF2": 1.28, "r²SCAN+rVV10": 1.3, "optB88-vdW": 1.41, "RPBE": 2.02, "range": "0.74 eV, 49% of their mean size (0.13 eV without RPBE)"}}, "top_above_the_free_molecule_eV": {"covered": {"rev-vdW-DF2": 0.81, "r²SCAN+rVV10": 0.82, "optB88-vdW": 0.79, "RPBE": 2.34, "range": "1.55 eV, 130% of their mean size (0.03 eV without RPBE)", "signs": "agree"}}, "top_above_the_products_eV": {"covered": {"rev-vdW-DF2": 1.62, "r²SCAN+rVV10": 1.83, "optB88-vdW": 1.57, "RPBE": 1.46, "range": "0.37 eV, 23% of their mean size (0.26 eV without RPBE)"}}, "reaction_energy_eV": {"covered": {"rev-vdW-DF2": -0.34, "r²SCAN+rVV10": -0.52, "optB88-vdW": -0.16, "RPBE": 0.56, "range": "1.08 eV, 273% of their mean size (0.36 eV without RPBE)", "signs": "differ, but only by RPBE's"}, "clean": {"rev-vdW-DF2": -1.49, "r²SCAN+rVV10": -1.64, "optB88-vdW": -1.49, "RPBE": -1.46}}, "rates": {"about": "By transition-state theory, at kT/h over the highest in free energy of the top and the two sides, with no tunnelling, diffusion or count of equivalent paths. Where two fragments meet, a constant is per site, and is to be multiplied by both coverages. The adsorbate's atoms vibrate harmonically on a rigid slab, with imaginary modes and those under 50 cm⁻¹ raised to that, which understates the entropy of what is loosely bound. They leave out the layer's own vibrations and the entropy of its arrangements.", "°C": [200, 300, 400], "forward": {"rev-vdW-DF2_zero_point_change_to_the_top_eV": -0.04, "rev-vdW-DF2_prefactor_over_the_top_at_300_°C_per_s": "2.3e+12", "log10_rate_constant_per_s": {"rev-vdW-DF2": [-0.8, 1.5, 3.2], "r²SCAN+rVV10": [-1.1, 1.3, 2.9], "optB88-vdW": [-2.2, 0.4, 2.2], "RPBE": [-8.7, -5.0, -2.4], "range": [7.9, 6.5, 5.6], "range_without_RPBE": [1.4, 1.1, 1.0]}}, "backward": {"rev-vdW-DF2_zero_point_change_to_the_top_eV": -0.04, "rev-vdW-DF2_prefactor_over_the_top_at_300_°C_per_s": "1.0e+13", "log10_rate_constant_per_s": {"rev-vdW-DF2": [-3.8, -0.8, 1.2], "r²SCAN+rVV10": [-6.0, -2.7, -0.3], "optB88-vdW": [-3.3, -0.4, 1.6], "RPBE": [-2.1, 0.6, 2.4], "range": [3.9, 3.3, 2.7], "range_without_RPBE": [2.7, 2.3, 1.9]}}, "from_the_gas": {"about": "Of an ideal gas that is trapped at every collision, and then either leaves or takes this step, on 15 sites a nm². It assumes a free way to where the path begins, which may be a ready hole in the layer, so the real chance may be orders of magnitude lower.", "collisions_per_site_and_s_at_10_Pa": [4800.0, 4400.0, 4000.0], "log10_chance_per_collision_if_the_way_in_is_free": {"rev-vdW-DF2": [-13.5, -11.9, -10.7], "r²SCAN+rVV10": [-13.6, -12.0, -10.8], "optB88-vdW": [-13.3, -11.7, -10.5], "RPBE": [-29.9, -25.4, -22.2], "range": [16.6, 13.7, 11.7], "range_without_RPBE": [0.3, 0.3, 0.3]}}}, "in_rev-vdW-DF2": {"apart": {"SiH2I2*": "it lies clear of the slab", "I*": "I to 1 Ni and 1 Si", "SiH2I*": "Si to 1 Ni and 1 Si; H to 1 Ni"}, "along_the_path": {"before": {"eV_against_the_top_on_the_structures_mesh": -1.05, "parting_I1–Si2_Å": 2.45, "bonded": "no bond to the slab"}, "top": {"eV_against_the_top_on_the_structures_mesh": 0.0, "parting_I1–Si2_Å": 3.28, "bonded": "Si to 1 Ni and 1 Si; H to 1 Ni"}, "after": {"eV_against_the_top_on_the_structures_mesh": -0.11, "parting_I1–Si2_Å": 4.17, "bonded": "Si to 1 Ni and 1 Si; H to 1 Ni"}}, "at_the_top": {"bonds_to_the_slab_Å": {"Si2–Ni(s)": [2.4], "Si2–Si(s)": [2.43], "H4–Ni(s)": [1.65]}, "own_bonds_Å": {"Si2–H3": 1.48, "Si2–H4": 1.6, "Si2–I5": 2.44}, "bader_charge_e": 0.01, "bader_charges_e": {"I1": -0.29, "Si2": 1.78, "H3": -0.57, "H4": -0.51, "I5": -0.39}, "work_function_eV": {"the_layer_alone": 5.57, "with_it": 5.99}, "wavenumbers_cm-1": "85i 26 37 42 56 62 126 224 350 425 567 613 1255 1594 2176", "to_the_nearest_spectators_Å": ["H3–Cl(l) 2.56", "I5–Cl(l) 3.51", "I1–Cl(l) 3.51"], "structure_Å": "I1 0.00 0.00 4.02; Si2 -0.41 -2.35 1.77; H3 0.87 -1.65 2.01; H4 -1.70 -1.45 1.46; I5 -1.24 -3.77 3.57; Si(s) -0.19 -3.49 -0.36; Ni(s) -1.63 -1.65 -0.17; Cl(l) 3.20 -2.69 2.05; Cl(l) 1.26 -5.52 1.83; Cl(l) -2.76 0.82 2.02"}}, "notes": ["On the clean face's lowest proposed path DFT found no saddle, as it only falls towards the products, so there is no top to compare.", "SiH2I2* is bound differently on the clean face (I to 1 Si), so the two faces' values are of unlike states.", "In RPBE the reactant lies above the free molecule at this structure, so barriers and rates from that state mean little there."], "doubts": ["Some of these results are doubtful; see the notes after them."], "notes_on_the_results": {"doubts": ["On PET-MAD 24 of 56 starts of SiH2I2* broke up, so it may split where it reaches the slab, as most of those starts put it in a ready hole in the layer. Its state is only the lowest that stayed whole.", "In rev-vdW-DF2 1 of 3 starts of SiH2I2* on the clean face didn't stay as they were. The lowest of those became SiH2I* + I*, 1.44 eV below the given state, which may be short-lived.", "In rev-vdW-DF2 the minimum just after the top is shallow, and lies about 1.50 eV above the products' own states. The way on from there wasn't followed, so the barrier may be too low.", "Past the top one product has yet to bond to the surface. DFT didn't follow the rest of the way, so the barrier may be too low."]}, "run_times": ["a search for a fragment's layers with the learned potential PET-MAD (106 atoms): 2,197 s on 16 vCPUs (AMD EPYC).", "anneals by molecular dynamics, and relaxations with a learned potential, and not DFT (98 atoms): 112 s on one shared H100.", "relaxations with a learned potential, and not DFT (98 atoms): 1 s on one shared H100.", "rev-vdW-DF2 relaxation of a slab in our DFT code, 5 runs (98 atoms): 70 to 107 s each on 16 vCPUs (AMD EPYC, Intel Xeon).", "rev-vdW-DF2 single point on a slab in our DFT code, with a search for lower electronic states, 4 runs (98 to 103 atoms): 77 to 1,807 s each on 16 vCPUs (AMD EPYC, Intel Xeon).", "a search for a fragment's poses with the learned potential PET-MAD (95 atoms): 556 s on 16 vCPUs (AMD EPYC).", "a search for a step's saddles with the learned potential PET-MAD, 2 runs (95 to 103 atoms): 1,350 to 2,360 s each on 16 vCPUs (AMD EPYC, Intel Xeon).", "a search for a fragment's poses among spectators with the learned potential PET-MAD (103 atoms): 480 s on 16 vCPUs (Intel Xeon).", "rev-vdW-DF2 search for a saddle and its ends in our DFT code, with the learned potential PET-MAD choosing the steps (103 atoms): 787 s on 16 vCPUs (AMD EPYC).", "r²SCAN+rVV10 single point on a slab in our DFT code, with a search for lower electronic states, 2 runs (98 to 103 atoms): 129 to 329 s each on 16 vCPUs (AMD EPYC, Intel Xeon).", "optB88-vdW single point on a slab in our DFT code, with a search for lower electronic states, 2 runs (98 to 103 atoms): 88 to 130 s each on 16 vCPUs (AMD EPYC, Intel Xeon).", "RPBE single point on a slab in our DFT code, with a search for lower electronic states, 2 runs (98 to 103 atoms): 84 to 90 s each on 16 vCPUs (AMD EPYC, Intel Xeon).", "rev-vdW-DF2 force constants of an adsorbate by finite differences in our DFT code (103 atoms): 459 s on 16 vCPUs (AMD EPYC)."]}